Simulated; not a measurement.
{"formula": "Sc2IrGa", "space_group": "P4/mmm", "property": "Mössbauer parameters", "of": {"nucleus": "193Ir"}, "method": {"name": "r²SCAN", "program": "dft", "known_error": "These runs use's own PAW data, which differ from the ground state's."}, "notes": ["Spin–orbit coupling is left out, which can move the gradients at and beside Ir. In our tests it moved some heavy elements' by next to nothing, and Bi's in Bi₂Se₃ by over half."], "caution": "The crystal's structure or ground state is in some doubt; see the notes after the results.", "structure": {"cell": {"a": 3.264, "c": 6.613}, "sites": [["Sc", "2g", 0, 0, 0.2389], ["Ir", "1c", 0.5, 0.5, 0], ["Ga", "1d", 0.5, 0.5, 0.5]], "relaxed_in": "r²SCAN", "starting_structure": "a calculated one from the Open Quantum Materials Database"}, "values": {"sites": {"Ir": {"isomer_shift_mm_per_s": 1.26, "quadrupole_splitting_mm_per_s": -0.8, "Vzz_1e21_V_per_m2": -5.18, "asymmetry": 0, "Vzz_axis": "along c"}}}, "ground_state": {"method": "r²SCAN", "program": "dft", "energy_above_hull_meV_per_atom": 15, "magnetic_order": "none", "kind_of_order_is_decided_in_this_method": false}, "notes_on_the_results": {"notes": ["The parameters are for atoms at rest. Velocities are for the γ ray of 73 keV. The splitting has the sign of eQVzz, for the ground level's tabulated quadrupole moment Q of +751 mb (Stone, IAEA, INDC(NDS)-0833, 2021).", "By Löwdin's projections in the DFT code, Ir's d orbitals hold 8.08 electrons, and dxy + dx²−y² − (dxz + dyz)/2 − dz² is −0.03, with z along the axis of Vzz. These counts move charge from anions to cations, so they compare only between sites with like neighbours, and to about 0.03 electron. A positive imbalance makes Vzz more positive, but uneven p orbitals, which aren't counted, often outweigh it.", "The isomer shift is against Ir metal, from the density at the nucleus by a straight line that is fitted to the measured shifts of 7 sites. So few sites make the known error itself unsure, and five of them are complex ions, which we calculated in salts of our own choice.", "The remaining notes are on the crystal's structure and ground state.", "Learned potentials relaxed some other structures of this formula and put them higher, and DFT didn't calculate them, so one may still be lower."]}, "run_times": {"this_property": ["r²SCAN single point with electric field gradients (4 atoms, 13,824 k-points): 1.8 min on 4 vCPUs (Intel Xeon).", "r²SCAN single point with electric field gradients on a coarser k-mesh as a check (4 atoms, 5,600 k-points): 39 s on 4 vCPUs (Intel Xeon).", "r²SCAN single point (4 atoms, 2,800 k-points): 18 s on 4 vCPUs (AMD EPYC).", "Together these used 11 vCPU-minutes."]}}